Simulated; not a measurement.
{"material": "GaN with Li on 8.33% of the cation sites and Hf on 16.7% of the cation sites, stress-free", "series": ["GaN with 4 Li on cation sites and 8 X on cation sites, in a cell of 48 formula units, stress-free: the element X changes", "GaN with n Li on cation sites and 2n Hf on cation sites, in a cell of 48 formula units, stress-free: the number n changes"], "method": "Plane-wave PAW DFT in our DFT code, with static nuclei, in a neutral periodic cell of 48 formula units, Ga36Hf8Li4N48. Structures were searched with the learned potential PET-MAD, which also proposed the steps, and relaxed on r²SCAN+rVV10's forces at the k-point (¼, ¼, ¼). Values in r²SCAN, PBEsol and LDA are each relaxed again in that functional, on its own lattice, and HSE06's are single points on the r²SCAN+rVV10 structures. Energies, gaps and charges are taken on four k-points that include Γ, after a search for lower electronic states, which also tries spin in the main method, and in the others if the gap is narrow. A gap is between the last filled and the first empty level there, a defect's included. The smooth cutoff is centred at 570 eV, or 510 eV in HSE06. The cell's size and c/a are free, and it keeps its hexagonal or cubic shape. The cations are in one fixed quasi-random arrangement. Coordinations are Hoppe's effective ones, with their weighted bond lengths. The layered structure is the wurtzite's own cell, relaxed with each column's mean buckling held at zero, so it needn't be a minimum. Rock salt and zinc blende have a quasi-random arrangement of their own. Two cells' levels are lined up by the mean electrostatic potential at their N atoms. There is no vibrational, surface or interface energy.", "known_errors": ["The checks against measurements give mean differences, for r²SCAN+rVV10 unless another method is named. Our marks were set beforehand. A value's is in brackets, and changes between compositions or stresses have to be within 50% of their size, with 80% going the right way.", "The lattice constant a, against AlScN and GaScN films: 0.8% off on 13 values (mark 1%); the changes are 31% off; 9 of 9 go the right way. This met our marks.", "The ratio c/a, against AlScN, AlBN, GaScN and ZnMgO films: 0.9% off on 20 values (mark 1.5%); the changes are 33% off; 12 of 12 go the right way. This met our marks.", "The HSE06 gap, against AlScN, AlBN, AlYN and ZnMgO films: 12% off on 13 values (mark 10%); the changes are 39% off; 7 of 8 go the right way. This missed our marks.", "The dopant's share past which rock salt is lower than wurtzite, against where it first appears in films: 33% off on 4 values (mark 25%). This missed our marks. It's 49% against 35 to 40% in AlScN, 37% against 58% in ZnMgO, and 19% against 30% in AlCrN.", "Other dopants weren't checked, nor the effects of vacancies or strain.", "VASP's r²SCAN+rVV10 differs by 1% on 7 energies (of 339 meV per formula unit on average).", "In undoped crystals, on 33 energies (of 350 meV per formula unit on average), the differences from the RPA are 3% for r²SCAN+rVV10, 5% for r²SCAN, 9% for PBEsol, 6% for LDA and 4% for HSE06.", "A doped cell's stress-free phases are searched twice, the second time harder. So a lower form may remain.", "Another quasi-random arrangement of the dopants changed 36 energies between phases by 5% on average, and 27 meV per formula unit at most."], "energy_over_the_wurtzite_phase_meV_per_formula_unit": {"layered hexagonal (held flat)": {"r²SCAN+rVV10": 263.2, "r²SCAN": 272.5, "PBEsol": 245.1, "LDA": 251.5, "HSE06": 266.2, "methods_agree_on_the_sign": "yes"}, "rock salt": {"r²SCAN+rVV10": 463.0, "r²SCAN": 516.2, "PBEsol": 434.6, "LDA": 438.4, "HSE06": 515.8, "methods_agree_on_the_sign": "yes"}, "zinc blende": {"r²SCAN+rVV10": 80.5, "r²SCAN": 80.3, "PBEsol": 73.6, "LDA": 74.8, "HSE06": 87.8, "methods_agree_on_the_sign": "yes"}}, "lowest_of_these": {"r²SCAN+rVV10": "wurtzite", "r²SCAN": "wurtzite", "PBEsol": "wurtzite", "LDA": "wurtzite", "HSE06": "wurtzite"}, "changes": {"from": "GaN, stress-free", "the layered hexagonal (held flat) phase's energy over the wurtzite phase's, in meV per formula unit": {"r²SCAN+rVV10": -227.0, "r²SCAN": -222.9, "PBEsol": -223.0, "LDA": -235.5, "HSE06": -223.5, "methods_agree_on_the_sign": "yes"}, "the rock salt phase's energy over the wurtzite phase's, in meV per formula unit": {"r²SCAN+rVV10": -428.3, "r²SCAN": -430.9, "PBEsol": -425.9, "LDA": -442.2, "HSE06": -439.3, "methods_agree_on_the_sign": "yes"}, "the zinc blende phase's energy over the wurtzite phase's, in meV per formula unit": {"r²SCAN+rVV10": 66.8, "r²SCAN": 66.3, "PBEsol": 62.0, "LDA": 64.0, "HSE06": 68.9, "methods_agree_on_the_sign": "yes"}, "the wurtzite phase's gap, in eV": {"r²SCAN+rVV10": -0.82, "r²SCAN": -0.81, "PBEsol": -0.75, "LDA": -0.82, "HSE06": -0.89, "methods_agree_on_the_sign": "yes"}, "the wurtzite phase's last filled and first empty levels, in eV": {"HSE06": [0.68, -0.21]}}, "phases": {"wurtzite": {"search": "PET-MAD relaxed 51 starts, of which 51 kept this phase, and r²SCAN+rVV10 refined 2.", "r²SCAN+rVV10": {"a_A": 3.257, "c_A": 5.179, "c_over_a": 1.59, "mean_u": 0.3821, "least_and_most_buckling_of_a_column_A": [0.49, 0.72], "volume_per_cation_site_A3": 23.79, "by_element": {"Ga": {"coordination": 3.9, "bond_A": 1.95, "bader_charge_e": 1.65}, "Hf": {"coordination": 4.0, "bond_A": 2.041, "bader_charge_e": 2.33}, "Li": {"coordination": 3.9, "bond_A": 2.064, "bader_charge_e": 0.88}, "N": {"coordination": 3.9, "bond_A": 1.972, "bader_charge_e": -1.7}}}, "r²SCAN": {"a_A": 3.264, "c_A": 5.196}, "PBEsol": {"a_A": 3.26, "c_A": 5.187}, "LDA": {"a_A": 3.23, "c_A": 5.138}, "gap_eV": {"r²SCAN+rVV10": 1.55, "r²SCAN": 1.55, "PBEsol": 1.14, "LDA": 1.31, "HSE06": 2.37}}, "layered hexagonal (held flat)": {"r²SCAN+rVV10": {"a_A": 3.397, "c_A": 4.6, "c_over_a": 1.354, "mean_u": 0.5, "least_and_most_buckling_of_a_column_A": [0.0, 0.0], "volume_per_cation_site_A3": 22.99, "by_element": {"Ga": {"coordination": 3.8, "bond_A": 1.97, "bader_charge_e": 1.69}, "Hf": {"coordination": 4.5, "bond_A": 2.088, "bader_charge_e": 2.37}, "Li": {"coordination": 4.3, "bond_A": 2.11, "bader_charge_e": 0.88}, "N": {"coordination": 3.9, "bond_A": 2.0, "bader_charge_e": -1.73}}}, "r²SCAN": {"a_A": 3.399, "c_A": 4.637}, "PBEsol": {"a_A": 3.403, "c_A": 4.602}, "LDA": {"a_A": 3.373, "c_A": 4.556}, "gap_eV": {"r²SCAN+rVV10": 1.37, "r²SCAN": 1.33, "PBEsol": 1.0, "LDA": 1.15, "HSE06": 2.1}, "last_filled_and_first_empty_levels'_shifts_from_the_wurtzite_phase_eV": {"HSE06": [0.22, -0.05]}}, "rock salt": {"search": "PET-MAD relaxed 51 starts, of which 51 kept this phase, and r²SCAN+rVV10 refined 2.", "r²SCAN+rVV10": {"a_A": 4.296, "volume_per_cation_site_A3": 19.82, "by_element": {"Ga": {"coordination": 5.6, "bond_A": 2.106, "bader_charge_e": 1.72}, "Li": {"coordination": 5.7, "bond_A": 2.236, "bader_charge_e": 0.89}, "Hf": {"coordination": 5.8, "bond_A": 2.166, "bader_charge_e": 2.44}, "N": {"coordination": 5.6, "bond_A": 2.127, "bader_charge_e": -1.77}}}, "r²SCAN": {"a_A": 4.31}, "PBEsol": {"a_A": 4.305}, "LDA": {"a_A": 4.266}, "gap_eV": {"r²SCAN+rVV10": 1.97, "r²SCAN": 2.11, "PBEsol": 1.59, "LDA": 1.6, "HSE06": 2.7}, "last_filled_and_first_empty_levels'_shifts_from_the_wurtzite_phase_eV": {"HSE06": [-0.57, -0.24]}}, "zinc blende": {"search": "PET-MAD relaxed 51 starts, of which 51 kept this phase, and r²SCAN+rVV10 refined 2.", "r²SCAN+rVV10": {"a_A": 4.571, "volume_per_cation_site_A3": 23.88, "by_element": {"Ga": {"coordination": 3.9, "bond_A": 1.95, "bader_charge_e": 1.63}, "Li": {"coordination": 3.8, "bond_A": 2.044, "bader_charge_e": 0.88}, "Hf": {"coordination": 3.9, "bond_A": 2.036, "bader_charge_e": 2.3}, "N": {"coordination": 3.9, "bond_A": 1.973, "bader_charge_e": -1.68}}}, "r²SCAN": {"a_A": 4.583}, "PBEsol": {"a_A": 4.577}, "LDA": {"a_A": 4.534}, "gap_eV": {"r²SCAN+rVV10": 0.96, "r²SCAN": 0.97, "PBEsol": 0.58, "LDA": 0.73, "HSE06": 1.71}, "last_filled_and_first_empty_levels'_shifts_from_the_wurtzite_phase_eV": {"HSE06": [0.37, -0.28]}}}, "r²SCAN+rVV10_structure_of_the_wurtzite_phase": {"cell_A": [[9.77, 0.0, 0.0], [0.0, 11.282, 0.0], [0.0, 0.0, 10.359]], "fractional_positions": {"Ga": "0.9985 0.0025 0.0036; 0.1612 0.2530 0.0002; 0.0011 0.1620 0.2534; 0.1638 0.4138 0.2468; 0.9940 0.0005 0.5015; 0.1586 0.2536 0.5084; 0.0026 0.1685 0.7497; 0.1624 0.4149 0.7485; 0.0005 0.4967 0.9955; 0.0025 0.6731 0.2512; 0.1606 0.9111 0.2520; 0.9960 0.5028 0.5043; 0.1637 0.7492 0.5107; 0.9956 0.6671 0.7456; 0.1626 0.9171 0.7420; 0.3287 0.1731 0.2548; 0.5017 0.4180 0.2524; 0.5049 0.2507 0.5063; 0.3293 0.5033 0.0145; 0.5008 0.7383 0.0093; 0.5056 0.9065 0.2531; 0.5064 0.7462 0.5027; 0.4991 0.9087 0.7420; 0.8400 0.2502 0.0002; 0.6686 0.1623 0.2582; 0.6728 0.9976 0.5039; 0.8349 0.2488 0.5055; 0.6720 0.1653 0.7434; 0.8363 0.4167 0.7506; 0.6691 0.5070 0.0005; 0.8335 0.7422 0.0088; 0.8364 0.9092 0.2530; 0.6729 0.5088 0.5008; 0.8299 0.7472 0.4976; 0.6692 0.6745 0.7487; 0.8396 0.9133 0.7453", "Hf": "0.1660 0.7445 0.9887; 0.3319 0.9999 0.0043; 0.5022 0.2540 0.9990; 0.3329 0.0005 0.4957; 0.4961 0.4243 0.7408; 0.3278 0.5063 0.4775; 0.6737 0.9914 0.9967; 0.8335 0.4188 0.2481", "Li": "0.3282 0.1678 0.7452; 0.3375 0.6764 0.2466; 0.3332 0.6698 0.7418; 0.6617 0.6724 0.2503", "N": "0.9991 0.0008 0.1912; 0.1612 0.2480 0.1902; 0.9977 0.1655 0.4410; 0.1490 0.4134 0.4348; 0.9981 0.0044 0.6895; 0.1561 0.2543 0.6910; 0.9995 0.1662 0.9409; 0.1674 0.4166 0.9409; 0.0065 0.5047 0.1844; 0.1583 0.7561 0.1821; 0.0000 0.6656 0.4412; 0.1552 0.9150 0.4406; 0.9974 0.5009 0.6916; 0.1537 0.7545 0.6976; 0.9896 0.6568 0.9355; 0.1596 0.9236 0.9352; 0.3307 0.0041 0.2057; 0.5026 0.2457 0.1977; 0.3319 0.1802 0.4438; 0.5124 0.4152 0.4446; 0.3330 0.9908 0.6885; 0.5121 0.2510 0.6943; 0.3287 0.1711 0.9517; 0.4983 0.4259 0.9411; 0.3325 0.4865 0.2018; 0.5014 0.7589 0.1849; 0.3312 0.6812 0.4488; 0.5107 0.9170 0.4414; 0.3199 0.4916 0.6724; 0.5105 0.7510 0.6884; 0.3398 0.6581 0.9455; 0.4995 0.9123 0.9338; 0.6707 0.0012 0.1937; 0.8339 0.2424 0.1902; 0.6690 0.1652 0.4456; 0.8324 0.4153 0.4462; 0.6707 0.9992 0.6952; 0.8349 0.2508 0.6930; 0.6762 0.1659 0.9383; 0.8324 0.4140 0.9426; 0.6612 0.4894 0.1832; 0.8415 0.7517 0.1906; 0.6688 0.6664 0.4445; 0.8338 0.9159 0.4413; 0.6772 0.5056 0.6915; 0.8350 0.7518 0.6880; 0.6701 0.6675 0.9386; 0.8463 0.9083 0.9366"}}, "run_times": ["one phase's search with PET-MAD, and its r²SCAN+rVV10 relaxations in our DFT code, 6 runs (96 atoms): 169 to 224 s each on 8 vCPUs (AMD EPYC, AMD EPYC 9755).", "one route's r²SCAN+rVV10 relaxations and elastic bands in our DFT code, with starts and steps from PET-MAD (96 atoms): 987 s on 8 vCPUs (AMD EPYC 9755).", "r²SCAN+rVV10 single points in our DFT code, with a search for lower electronic states and Bader charges (96 atoms): 1,194 s on 8 vCPUs (AMD EPYC 9755).", "the phases, bands and saddle relaxed again in r²SCAN, in our DFT code, with steps from PET-MAD (96 atoms): 1,081 s on 8 vCPUs (AMD EPYC 9755).", "r²SCAN single points in our DFT code, with a search for lower electronic states (96 atoms): 598 s on 8 vCPUs (AMD EPYC 9755).", "the phases, bands and saddle relaxed again in PBEsol, in our DFT code, with steps from PET-MAD (96 atoms): 543 s on 8 vCPUs (AMD EPYC 9755).", "PBEsol single points in our DFT code, with a search for lower electronic states (96 atoms): 259 s on 8 vCPUs (AMD EPYC 9755).", "the phases, bands and saddle relaxed again in LDA, in our DFT code, with steps from PET-MAD (96 atoms): 743 s on 8 vCPUs (AMD EPYC 9755).", "LDA single points in our DFT code, with a search for lower electronic states (96 atoms): 142 s on 8 vCPUs (AMD EPYC 9755).", "HSE06 single points in our DFT code, with a search for lower electronic states (96 atoms): 113 s on one H100."]}